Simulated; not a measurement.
{"formula": "LaCuOSe", "space_group": "P4/nmm", "property": "point defect", "of": {"defect": "F on Se's site"}, "method": {"name": "HSE06 supercell at one k-point, with the atoms held where r²SCAN left them after a search in PBEsol, and corrected for its size", "program": "VASP 6.6.1, with our DFT code for the band gap and the permittivities, and pydefect 0.10.1 for the correction", "known_error": "Twenty donors' levels were 0.13 eV from measured ones on average, but the eight deeper than 0.1 eV were 0.3 off and the worst 1.2."}, "notes": ["Charges from +1 to −1 were calculated, in a supercell of 64 atoms whose images lie 11.5 Å apart. There, at one mean-value k-point, away from Γ, VASP relaxed nine defect structures with PBEsol, and then, with r²SCAN, the best at each charge that the defect held. A relaxation stops, often at its first step in the second functional, once it is predicted to gain under 4 meV more in the first or 8 meV in the second, and that gain is counted. One that runs out of steps may have up to 50 meV left. The size correction (after Kumagai and Oba) uses a static permittivity of 17 to 21 by axis.", "Only the nearest neighbours are listed, so longer bonds may be left out.", "The remaining notes are on the crystal's structure and ground state.", "r²SCAN puts Cu's and Ag's filled d levels too high, so such a compound's gap is typically 0.6 to 1.1 eV too narrow, and can close."], "caution": "Some of these results are doubtful; see the notes after them.", "structure": {"origin_choice": 2, "cell": {"a": 4.057, "c": 8.815}, "sites": [["La", "2c", 0.25, 0.25, 0.3596], ["Cu", "2a", 0.75, 0.25, 0], ["O", "2b", 0.75, 0.25, 0.5], ["Se", "2c", 0.25, 0.25, 0.8331]], "relaxed_in": "r²SCAN", "starting_structure": "a measured one from the Crystallography Open Database"}, "values": {"host_band_gap_eV": 2.71, "stable_charges": [1, -1], "transition_levels": [{"charges": "+1/-1", "above_valence_band_eV": 1.22, "below_conduction_band_eV": 1.5}]}, "ground_state": {"method": "r²SCAN", "program": "our DFT code", "energy_above_hull_meV_per_atom": 0, "magnetic_order": "none"}, "notes_on_the_results": {"notes": ["VASP then ran HSE06 on three of the defect's structures and on the perfect cell, with the atoms held. Those are the states that were stable in r²SCAN or might become so, and the hybrid hasn't tested any other charge. The valence-band top is the perfect cell's highest level, moved by r²SCAN's step from its k-point to the true top, and the gap of 2.7 eV is HSE06's by our DFT code.", "As the Fermi level rises through the gap, the defect's charge goes from +1 to −1. (+1/−1) lies 1.22 eV above the valence-band top and 1.50 eV below the conduction-band bottom. It takes more than one electron at once (negative U), and there the charge 0 lies 0.31 eV higher.", "Counting from the valence-band top, the study from r²SCAN's energies, in the same gap, has (+1/−1) at 1.06 eV.", "At a charge of +1, it has 2 La at 2.56 Å, 1 O at 2.78 Å and 1 Cu at 2.84 Å, where Se had 4 Cu at 2.51 Å and 4 La at 3.33 Å (of which 2 La are now 3.66 Å away and 3 Cu are now 3.48 to 3.98 Å away), and lies 0.9 Å off the site. At a charge of −1, it has 4 O at 2.65 to 2.73 Å, 5 La at 2.73 to 2.89 Å and 1 Cu at 3.23 Å, where Se had 4 Cu at 2.51 Å and 4 La at 3.33 Å (of which 3 Cu are now 3.24 to 3.51 Å away), and lies 1.3 Å off the site, and 2 Cu atoms have moved 0.8 Å off their sites.", "Much of the conduction-band bottom lies on La, whose 4f levels r²SCAN misplaces, so the defect's levels are less sure than usual.", "HSE06 often makes so wide a gap too narrow, by a few tenths of an eV or, in the widest, by over 2 eV, so levels may lie further from one edge or both than is given, and one just inside the true gap may be missed."]}, "run_times": {"this_property": ["Our DFT code, r²SCAN single point (8 atoms, 64 k-points): 8 s on 4 vCPUs (AMD EPYC).", "Our DFT code, HSE06 single point with band energies (8 atoms, 64 k-points, bands at 2 k-points): 39 s on 16 vCPUs (AMD EPYC).", "Our DFT code, r²SCAN single point with band energies (8 atoms, 128 k-points, bands at 4 k-points): 8 s on 4 vCPUs (AMD EPYC).", "Our DFT code, r²SCAN DFPT Γ-point phonons, permittivity and Born charges with their ground state (8 atoms, 100 k-points, further k-points of its own for the field's response): 32 s on 16 vCPUs (AMD EPYC).", "pydefect, finite-size charge corrections, 10 runs: 2 to 4 s each on 4 vCPUs, summing to 23 s.", "Its runs, timed or not, include those on the perfect crystal, and the semilocal search for the defect's structures."]}}